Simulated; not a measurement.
{"formula": "VSe2", "space_group": "P-3m1", "property": "relaxed structure and ground state", "method": {"name": "r²SCAN", "program": "VASP 6.6.1", "in_general": "The crystal is relaxed with density functional theory in VASP, a plane-wave PAW code, using r²SCAN, a meta-GGA functional, with spin. DFT starts from a learned potential's guess (PET-MAD or PET-OMat) where that lies near the starting structure, and from the starting structure too where the guess goes far. A few collinear magnetic orders are tried wherever a moment survives, and the relaxation keeps the starting symmetry unless such an order lowers it. All this is at 0 K, for perfectly ordered crystals, without zero-point energy, spin–orbit coupling, a Hubbard U or long-range dispersion forces. VASP gives the energies, forces and stresses, and our own optimiser moves the atoms and the cell, with the stress corrected for the finite cutoff.", "caveats": ["In our tests r²SCAN made most magnetic metals' net moments too large, a few by over half. A weak moment can be several times too large, and even a large one may not be real.", "The ground state's runs didn't search the filling of the open d or f shell, so a state of lower energy, perhaps with a gap, may have been missed."]}, "notes": ["In our tests r²SCAN made most magnetic metals' net moments too large, a few by over half. A weak moment can be several times too large, and even a large one may not be real."], "caution": "Some of these results are doubtful; see the notes after them.", "values": {"volume_Å3_per_atom": 21.58, "density_g_per_cm3": 5.36, "formation_energy_eV_per_atom": -0.843, "cohesive_energy_eV_per_atom": 4.08, "band_gap_eV": 0.0, "magnetic_order": "ferromagnetic", "net_spin_moment_μB_per_formula_unit": 1.08, "largest_atomic_spin_moment_μB": 1.25}, "structure": {"cell": {"a": 3.421, "c": 6.388}, "sites": [["V", "1a", 0, 0, 0], ["Se", "2d", "1/3", "2/3", 0.2395]], "relaxed_in": "r²SCAN", "starting_structure": "a calculated one from the Materials Project", "before_relaxation": {"space_group": "P-3m1", "cell": {"a": 3.426, "c": 6.35}, "sites": [["V", "1a", 0, 0, 0], ["Se", "2d", "1/3", "2/3", 0.2413]]}}, "notes_on_the_results": {"notes": ["Relaxed VSe₂: space group P-3m1, 3 atoms in the primitive cell, 21.58 Å³ per atom, 5.36 g/cm³", "Neighbours: V has 6 Se at 2.50 Å [VSe₆ octahedron, angles 86 to 94°]. Se has 3 V at 2.50 Å. The shortest V–V distance is 3.42 Å.", "The strongest bonds, judged by their lengths, form layers, and the shortest contact between those is Se–Se at 3.87 Å.", "DFT ends in this structure both from the starting structure and from a learned potential's guess.", "Formation energy: −0.843 eV per atom, from bcc V (space group Im-3m) and trigonal Se (space group P3_121).", "Magnetism: undecided, since the lowest states are too close to rank with confidence. One has opposed spins and no net moment, and the results here are for another, which is ferromagnetic, with a net moment of 1.08 μB per formula unit (μ₀M = 0.195 T). The moments within atomic spheres, whose radii are about 0.4 of each atom's shortest bond and so grow with it, are V 1.25, Se −0.13 μB.", "This is the lowest state found from nine collinear starts. On the structure relaxed from parallel spins, rougher runs with fewer k-points give the states these energies in meV per V, by the share of V–V pairs that are opposed: parallel, 0; none at 3.42 Å, none at 5.93 Å and all at 6.39 Å, +1.3; 2/3 at 3.42 Å, 2/3 at 5.93 Å and half at 6.39 Å, +42; 2/3 at 3.42 Å, 2/3 at 5.93 Å and all at 6.39 Å, +42. With each relaxed and with the full k-points, the best other state lies 1.9 meV per V higher. The list leaves out further states, from +43 up.", "Band gap (r²SCAN): none, so it is a metal. The density of states at the Fermi level, averaged over about 0.1 eV, is 0.43 per eV per atom. Its spin polarisation is 81%, in favour of the majority spin."]}, "run_times": {"this_calculation": ["VASP, r²SCAN single point, 10 runs (light settings): from 27 s (3 atoms, 81 k-points, spin-polarised) to 4.0 min (6 atoms, 288 k-points, spin-polarised) on 4 vCPUs, summing to 15 min.", "VASP, r²SCAN single point, 4 runs (12 atoms, 144 k-points, spin-polarised, light settings): 5.0 to 7.0 min each on 16 vCPUs, summing to 23 min.", "The learned potential PET-OMat, finite-difference Hessian to precondition DFT's relaxation, 12 runs: from 7 s (3 atoms) to 12 s (6 atoms) on 4 vCPUs (Intel Xeon), summing to 1.8 min.", "VASP, r²SCAN relaxation, 8 runs (spin-polarised): from 4.4 min (3 atoms, 1,944 k-points, 3 steps) to 36 min (12 atoms, 84 k-points, 7 steps) on 16 vCPUs, summing to 1.8 h.", "VASP, r²SCAN relaxation, 2 runs (3 atoms, spin-polarised, 3 steps): 2.9 min (196 k-points) and 5.2 min (375 k-points) on 4 vCPUs.", "VASP, r²SCAN relaxation, 2 runs (12 atoms, spin-polarised, 3 steps): 13 min (192 k-points) and 35 min (576 k-points) on 32 vCPUs (AMD EPYC).", "VASP, r²SCAN single point with band energies (3 atoms, 2,304 k-points, bands at 202 k-points, spin-polarised): 2.6 min on 16 vCPUs (Intel Xeon).", "Together these used 63 vCPU-hours."]}}